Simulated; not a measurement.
{"formula": "C13H16O4S2", "space_group": "P2_1", "property": "refractive index and optical absorption", "method": {"name": "r²SCAN+rVV10 by independent particles, moved to HSE06's gap, without excitons, local fields, phonons or spin–orbit coupling", "program": "dft", "known_error": "In our tests on three crystals of molecules or rare-gas atoms the refractive index was 6 to 9% too high, partly because their relaxed cells are denser than the measured ones."}, "notes": ["Local fields, which are strong in a molecule or a molecular ion, would lower the index most along its bonds, and can halve the birefringence, though they hardly changed a carbonate's.", "The onsets rest on HSE06's gap, which is too narrow in such crystals, and leave out excitons, which lower a real edge and so take back much of that error, or reverse it. In our two tests, that gap lay 0.3 and 0.4 eV above the measured edge of absorption.", "Coordinates of k are in the reciprocal axes of the conventional cell.", "The remaining notes are on the crystal's structure and ground state.", "In a crystal of molecules, the gap in r²SCAN+rVV10 was typically 35 to 45% narrower than by G₀W₀ in our tests."], "structure": {"cell": {"a": 9.822, "b": 5.76, "c": 12.212, "beta": 104.16}, "sites": [["C", "2a", 0.0095, 0, 0.3153], ["C", "2a", 0.0232, 0.8528, 0.7951], ["C", "2a", 0.0427, 0.139, 0.2324], ["C", "2a", 0.0914, 0.5713, 0.6293], ["C", "2a", 0.1223, 0.9279, 0.7393], ["C", "2a", 0.1564, 0.7854, 0.6575], ["C", "2a", 0.2673, 0.4228, 0.9605], ["C", "2a", 0.3263, 0.5098, 0.2768], ["C", "2a", 0.377, 0.5261, 0.1854], ["C", "2a", 0.4321, 0.4081, 0.3739], ["C", "2a", 0.4528, 0.8136, 0.6819], ["C", "2a", 0.4685, 0.5538, 0.7017], ["C", "2a", 0.4734, 0.9462, 0.7951], ["H", "2a", 0.0031, 0.4611, 0.1405], ["H", "2a", 0.0629, 0.8363, 0.3382], ["H", "2a", 0.119, 0.0785, 0.188], ["H", "2a", 0.1198, 0.4635, 0.5657], ["H", "2a", 0.1714, 0.0964, 0.7575], ["H", "2a", 0.1999, 0.2902, 0.9833], ["H", "2a", 0.2179, 0.4976, 0.8783], ["H", "2a", 0.2238, 0.5675, 0.2831], ["H", "2a", 0.3711, 0.3539, 0.9617], ["H", "2a", 0.3903, 0.4877, 0.7437], ["H", "2a", 0.3879, 0.273, 0.4178], ["H", "2a", 0.4048, 0.0978, 0.7884], ["H", "2a", 0.4277, 0.0207, 0.2431], ["H", "2a", 0.4528, 0.8361, 0.862], ["H", "2a", 0.4583, 0.4587, 0.6231], ["H", "2a", 0.4707, 0.5451, 0.4358], ["O", "2a", 0.1498, 0.7277, 0.0693], ["O", "2a", 0.2737, 0.1301, 0.5764], ["O", "2a", 0.2719, 0.7407, 0.487], ["O", "2a", 0.3786, 0.8264, 0.0281], ["S", "2a", 0.2867, 0.6537, 0.0588], ["S", "2a", 0.2842, 0.88, 0.5876]], "relaxed_in": "r²SCAN+rVV10", "starting_structure": "a measured one from the Crystallography Open Database"}, "values": {"refractive_index_at_long_wavelengths": 1.7, "electronic_permittivity": 2.89, "refractive_index_at_589_nm": 1.73, "refractive_index_at_589_nm_by_polarisation": {"at 47° from a": 1.65, "along b": 1.71, "at 33° from c": 1.83}, "birefringence_at_long_wavelengths": 0.159, "birefringence_at_589_nm": 0.179, "abbe_number": 33, "onset_of_direct_absorption_at_1_per_μm_eV": 5.37, "onset_above_band_gap_eV": 0.01, "onset_of_direct_absorption_at_10_per_μm_eV": 5.37, "direct_absorption_at_589_nm_per_μm": 0, "efficiency_of_an_ideal_solar_cell_0.5_μm_thick_by_direct_absorption_percent": 0.0}, "ground_state": {"method": "r²SCAN+rVV10", "program": "dft", "energy_above_hull_meV_per_atom": 204, "magnetic_order": "none"}, "notes_on_the_results": {"notes": ["Every transition is moved up by 0.82 eV, which makes the least direct gap 5.37 eV, as in HSE06. That is also its band gap, to within 0.02 eV.", "The transition across r²SCAN+rVV10's least direct gap, at a point near k = (0.49, 0.43, −0.07), is weak: its Kane energy 2|p|²/m is 0.59 eV, as a mean over polarisations. Several states lie at each end, and the Kane energy is summed over those at one end. The first transition at that point whose mean Kane energy is 1 eV or more lies 0.13 eV higher. But absorption is strong just above that gap, so the transition across the least direct gap doesn't describe the edge.", "Up to 12 eV, the mean ε₂, smoothed by 0.1 eV, has a peak of 4.2 at 5.8 eV."]}, "run_times": {"this_property": ["HSE06 single point with band energies (70 atoms, 12 k-points, bands at 10 k-points): 54 s on 32 vCPUs (Intel Xeon).", "r²SCAN+rVV10 single point with independent-particle optics (70 atoms, 30 k-points, 269 bands, k·p interpolation between the k-points): 67 s on 16 vCPUs (Intel Xeon).", "r²SCAN+rVV10 single point with independent-particle optics (70 atoms, 30 k-points, 1 k-point for the optics, 112 empty bands): 54 s on 16 vCPUs (Intel Xeon).", "Together these used 61 vCPU-minutes."]}}